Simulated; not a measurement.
{"formula": "PdCrO4", "space_group": "Cmmm", "property": "refractive index and optical absorption", "method": {"name": "r²SCAN by independent particles, moved to HSE06's gap, without excitons, local fields, phonons or spin–orbit coupling", "program": "dft", "known_error": "We have no test on magnets, and in our tests on 54 other crystals with direct gaps over 1.2 eV, it missed the refractive index measured below the gap by 3% on average."}, "notes": ["HSE06 can hold up moments and open a false gap in a compound that is really a metal, as many with one d electron or a mixed valence are.", "The onsets share the error of HSE06's gap. In our tests on 44 magnetic insulators of 3d metals, HSE06 missed the measured gap, mostly an edge of absorption, by 0.7 eV on average, and was usually too wide.", "The remaining notes are on the crystal's structure and ground state.", "r²SCAN can choose the wrong magnetic order, or give one to a crystal that really has none."], "caution": "Some of these results are doubtful; see the notes after them.", "structure": {"cell": {"a": 6.341, "b": 6.268, "c": 3.009}, "sites": [["Pd", "2a", 0, 0, 0], ["Cr", "2c", 0.5, 0, 0.5], ["O", "4g", 0.3127, 0, 0], ["O", "4j", 0, 0.2046, 0.5]], "relaxed_in": "r²SCAN", "starting_structure": "a calculated one, made by putting other elements into a structure from the Materials Project or the Crystallography Open Database and relaxing it with the learned potential PET-OMat"}, "values": {"refractive_index_at_long_wavelengths": 3.21, "electronic_permittivity": 10.3, "refractive_index_at_589_nm": 3.84, "refractive_index_at_589_nm_by_polarisation": {"along a": 3.49, "along b": 4.24, "along c": 3.75}, "birefringence_at_long_wavelengths": 0.431, "birefringence_at_589_nm": 0.758, "abbe_number": null, "onset_of_direct_absorption_at_1_per_μm_eV": 1.88, "onset_above_band_gap_eV": 0.41, "onset_of_direct_absorption_at_10_per_μm_eV": 2.43, "direct_absorption_at_589_nm_per_μm": 4.4, "efficiency_of_an_ideal_solar_cell_0.5_μm_thick_by_direct_absorption_percent": 19.5}, "ground_state": {"method": "r²SCAN", "program": "dft", "energy_above_hull_meV_per_atom": 37, "magnetic_order": "antiferromagnetic"}, "notes_on_the_results": {"notes": ["Every transition is moved up by 1.39 eV, which makes the least direct gap 1.75 eV, as in HSE06. The band gap in HSE06 is 1.47 eV, and without phonons nothing is absorbed between the two.", "The transition across r²SCAN's least direct gap is forbidden or nearly so: its Kane energy 2|p|²/m is under 0.01 eV. The first transition at that point whose mean Kane energy is 1 eV or more lies 1.93 eV higher.", "Some polarisation reaches 1 per μm at 1.84 eV, and at 2.04 eV all of them do, a spread of 0.20 eV. By axis, it is first reached at 2.04 eV along a, 1.84 eV along b and 1.87 eV along c.", "Up to 9 eV, the mean ε₂, smoothed by 0.1 eV, has peaks of 13 at 3.1 eV, 15 at 3.8 eV and 9.3 at 6.6 eV.", "Light of 589 nm lies above the direct gap, so the index there is the real part of a complex one, which we haven't tested and which can change fast with the wavelength. The mean index rises by 0.6459 from 656 to 486 nm, for an Abbe number of 4.4, which doesn't count, since the crystal absorbs at or near those wavelengths.", "Sunlight (AM1.5G) offers 30.0 mA/cm² above the band gap of 1.47 eV, of which a film 500 nm thick on a mirror, with no reflection at its front, absorbs 18.2 by direct transitions. With only the radiative loss of a perfect absorber with that gap, a film's efficiency would be 19.5%. That is as uncertain as the absorption near the edge.", "The shift exceeds the gap that it corrects, so the strength of the absorption near the edge is uncertain. Where that absorption is strong, the index is uncertain too, even at long wavelengths. In a magnet one shift for all transitions is crude, and those within an ion's own shell, which colour many such crystals, are missing.", "The remaining notes are on the crystal's structure and ground state.", "Another structure of this formula, one built by analogy with a form of NiCrO₄, in space group Cmcm, lies 15 meV per atom below the crystal.", "Without a U, the gap in r²SCAN of a compound with moments on an open d shell can be several times too narrow."]}, "run_times": {"this_property": ["HSE06 single point with band energies (12 atoms, 64 k-points, bands at 3 k-points, spin-polarised): 26 s on 16 vCPUs (Intel Xeon).", "r²SCAN single point with independent-particle optics (12 atoms, 720 k-points, 180-point k-mesh for the optics, 106 bands, k·p interpolation between the k-points, spin-polarised): 44 s on 16 vCPUs (AMD EPYC).", "r²SCAN single point with independent-particle optics (12 atoms, 720 k-points, 1 k-point for the optics, 34 empty bands, spin-polarised): 40 s on 16 vCPUs (AMD EPYC).", "Together these used 29 vCPU-minutes."]}}